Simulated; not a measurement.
{"formula": "RhSbAs", "space_group": "P2_1/c", "property": "point defect", "of": {"defect": "Sn on As's site"}, "method": {"name": "HSE06 supercell at one k-point, with the atoms held where r²SCAN left them after a search in PBEsol, and corrected for its size", "program": "VASP 6.6.1, with our DFT code for the band gap and the permittivities, and pydefect 0.10.1 for the correction"}, "notes": ["Charges from +1 to −1 were calculated, in a supercell of 72 atoms whose images lie 11.7 Å apart. There, at one mean-value k-point, away from Γ, VASP relaxed eight defect structures with PBEsol, and then, with r²SCAN, the best at each charge that the defect held. A relaxation stops, often at its first step in the second functional, once it is predicted to gain under 4 meV more in the first or 8 meV in the second, and that gain is counted. One that runs out of steps may have up to 50 meV left. The size correction (after Kumagai and Oba) uses a static permittivity of 29 to 31 by axis, from our DFT code's perturbation theory with r²SCAN. That functional gives this crystal a direct gap of only 0.50 eV, so the permittivity is a rough one, from a coarse k-mesh that avoids the points of high symmetry.", "This method can miss carriers that trap themselves on low-spin Co in its oxides, so it may miss one on Rh here, and a shallow level may in truth be deep.", "Only the nearest neighbours are listed, so longer bonds may be left out.", "A shallow level's depth isn't the hybrid's own, since the model takes its mass and permittivity from the study in r²SCAN."], "caution": "Some of these results are doubtful; see the notes after them.", "structure": {"cell": {"a": 6.384, "b": 6.352, "c": 6.433, "beta": 114.83}, "sites": [["Rh", "4e", 0.2152, 0.008, 0.2062], ["Sb", "4e", 0.3445, 0.6285, 0.134], ["As", "4e", 0.1524, 0.1368, 0.8252]], "relaxed_in": "r²SCAN", "starting_structure": "a calculated one from the Materials Project"}, "values": {"host_band_gap_eV": 0.59, "stable_charges": [0, -1], "transition_levels": [{"charges": "0/-1", "above_valence_band_eV": 0.0, "below_conduction_band_eV": 0.59, "kind": "shallow acceptor"}]}, "ground_state": {"method": "r²SCAN", "program": "our DFT code", "energy_above_hull_meV_per_atom": 0, "magnetic_order": "none"}, "notes_on_the_results": {"notes": ["VASP then ran HSE06 on two of the defect's structures and on the perfect cell, with the atoms held. Those are the states that were stable in r²SCAN or might become so, and the hybrid hasn't tested any other charge. The valence-band top is the perfect cell's highest level, moved by r²SCAN's step from its k-point to the true top, and the gap of 0.6 eV is HSE06's by our DFT code. These values leave out spin–orbit coupling, which narrows the ground state's gap by 0.03 eV.", "As the Fermi level rises through the gap, the defect's charge goes from 0 to −1. (0/−1) is shallow: no deeper state of its hole was found, and a hydrogen-like model with a calculated band mass of 0.43 free-electron masses binds it by under 0.01 eV. No positive state was found to be stable in the gap.", "Counting from the valence-band top, the study from r²SCAN's energies, in the same gap, has (0/−1) shallow, under 0.01 eV from the valence-band top by a hydrogen-like model.", "At a charge of −1, it has 3 Rh at 2.56 to 2.60 Å and 1 Sb at 2.78 Å, where As had 3 Rh at 2.46 Å and 1 Sb at 2.67 Å.", "In HSE06 some of the charge is in a band at a charge of 0, so that state is left out.", "These further numbers aren't settled. A state at a charge of 0 isn't counted, since some of the charge is in a band. If it is counted, then by HSE06's own states, at 0 and −1, (0/−1) lies 0.18 eV above the valence-band top. The energy of so spread a hole depends on the cell. At its one k-point, the perfect crystal's highest filled level lies 0.14 eV below the valence-band top, and the hole gains up to 0.09 eV by exchange with itself.", "The remaining notes are on the crystal's structure and ground state.", "In r²SCAN, a gap as narrow as this crystal's is often half the real one, or less."], "on_the_method": {"known_error": "Only two deep acceptors' levels were checked, which were 0.06 and 0.13 eV deeper than measured."}}, "run_times": {"this_property": ["Our DFT code, r²SCAN single point (12 atoms, 40 k-points): 6 s on 4 vCPUs (AMD EPYC 9R45).", "Our DFT code, HSE06 single point with band energies (12 atoms, 72 k-points, bands at 8 k-points): 3.7 min on 16 vCPUs (AMD EPYC).", "Our DFT code, r²SCAN single point with band energies (12 atoms, 90 k-points, bands at 4 k-points): 15 s on 4 vCPUs (AMD EPYC).", "Our DFT code, r²SCAN DFPT permittivity and Born charges with their ground state (12 atoms, 36 k-points): 2.7 min on 16 vCPUs (AMD EPYC).", "Our DFT code, r²SCAN DFPT Γ-point phonons with their ground state (12 atoms, 36 k-points): 12 min on 16 vCPUs (AMD EPYC).", "pydefect, finite-size charge corrections, 8 runs: 2 s each on 4 vCPUs, summing to 16 s.", "Its runs, timed or not, include those on the perfect crystal, and the semilocal search for the defect's structures."]}}